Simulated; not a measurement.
{"formula": "MgAuZn", "space_group": "P6_3/mmc", "property": "optical response and colour of a metal", "method": {"name": "r²SCAN", "program": "dft", "known_error": "In our tests on 21 metals, its reflectance near 633 nm missed the measured one by 4 percentage points in the median, but by 19 to 28 in copper, TiN and AuAl₂, and in an earlier test by 38 in VN."}, "notes": ["The spectrum is that of independent particles, without local fields or spin–orbit coupling. The free electrons' damping isn't calculated, but taken as 0.1 eV. The transitions between bands are smeared by 0.1 eV, and their lifetimes, which would smooth peaks and dips, are left out.", "A reflectance is a flat surface's at normal incidence, and the colour is that of its mirror reflection in daylight. They and ε are means over polarisations. The film is free-standing and has that mean ε, and the sunlight is AM1.5G. The sphere is far smaller than the wavelength, and a value for a range is a mean over photon energy. The dip is the lowest clear local minimum from 390 to 750 nm, and its place is only rough.", "r²SCAN puts the filled d bands of Au too high, so any transitions from them begin too low, in a true metal by some tenths of an eV.", "The lowest plasmon is taken as the first energy at which ε₁ rises through zero with an ε₂ under 2, or under 5 if that zero is sharp. The strongest peak of energy loss can lie far higher. Over 8 eV ε₁ often grazes zero, so the plasmon can be many eV wide, and another zero could have counted. Its energy hasn't been tested against measurement."], "structure": {"cell": {"a": 4.463, "c": 5.903}, "sites": [["Mg", "2a", 0, 0, 0], ["Au", "2c", "1/3", "2/3", 0.25], ["Zn", "2d", "1/3", "2/3", 0.75]], "relaxed_in": "r²SCAN", "starting_structure": "a calculated one from the Alexandria database"}, "values": {"unscreened_plasma_energy_of_free_electrons_eV": 8.02, "least_unscreened_plasma_energy_over_polarisations_eV": 7.56, "polarisation_of_plasmon_and_onset": "none, as they are those of the mean ε", "lowest_plasmon_eV": 8.23, "interband_onset_eV": null, "reflectance_percent": {"450 nm": 64, "550 nm": 74, "633 nm": 82, "650 nm": 83}, "permittivity_at_633_nm": {"ε1": -19, "ε2": 9.8}, "dip_in_reflectance": {"wavelength_nm": 490, "reflectance_percent": 61}, "interband_ε2": {"0.5 eV": 70, "0.75 eV": 69, "1 eV": 34, "1.25 eV": 23, "1.5 eV": 15, "2 eV": 8.7, "3 eV": 9.6, "5 eV": 3.3}, "plasmonic_quality_−ε1/ε2_at_633_nm": 1.9, "colour_CIELAB": {"L*": 89, "a*": 6, "b*": 8, "C*": 10}, "sunlight_absorbed_by_an_opaque_piece_percent": 19, "daylight_through_a_10_nm_film_percent": 35, "width_of_hyperbolic_range_eV": 0.0, "absorption_of_a_small_sphere_in_water_um2_per_um3": {"400 to 700 nm": 17, "700 to 1350 nm": 1.7}, "mean_interband_ε2_from_800_to_2500_nm": 43}, "ground_state": {"method": "r²SCAN", "program": "dft", "energy_above_hull_meV_per_atom": 0, "magnetic_order": "none"}, "notes_on_the_results": {"notes": ["The free electrons' plasma energy is 8.02 eV (8.2 across c and 7.6 along c). With the transitions between bands, the lowest plasmon lies at 8.23 eV, where the mean ε₁ rises through zero and ε₂, with the free electrons' part, is 1.9. By axis, the lowest plasmons are: none under 8 eV across c and 7.62 eV along c.", "Up to 8 eV, the mean ε₂ of the transitions between bands has local peaks of 90 at 0.6 eV and 12 at 2.7 eV. It is already over 1 at 0.3 eV, the lowest energy that is looked at, so no onset is given. A clear window, in which it stays under 1 just above the plasmon, is looked for only where the plasmon lies under 5 eV.", "The absorption of a small sphere of it in water has no strong, clear peak between 0.5 and 5 eV, but rises to 157 μm² per μm³ by 5 eV. The sphere's plasmon needs ε₁ near −3.5 and a small ε₂.", "From 7.63 eV to 8 eV, the highest that is looked at, ε₁ is negative for one polarisation and positive for another. But to count as hyperbolic it has to be larger in size than ε₂ in both, and no such range is 0.05 eV wide. Within that stretch it comes nearest at 7.99 eV, where ε is −0.23 + 1.9i across c and 0.10 + 2.0i along c."]}, "run_times": {"this_property": ["r²SCAN single point with independent-particle optics (6 atoms, 800 k-points, 74 bands, k·p interpolation between the k-points): 78 s on 4 vCPUs (Intel Xeon)."]}}